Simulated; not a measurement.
{"formula": "Mo3Al4Si2", "space_group": "C2", "property": "orbital make-up of the electronic states", "method": {"name": "r²SCAN, with Löwdin's projections of the states", "program": "our DFT code", "known_error": "In our tests on 61 crystals, our DFT code and VASP agreed within 0.05 eV on a centre and 1 point on a share nine times in ten, but another choice of orbitals often changes a share by 10 to 60% of itself, and typically moves a centre by 0.1 eV, or by 0.3 for an early metal's d and 0.7 for a metal's p."}, "notes": ["Our DFT code projects the states on free atoms' orbitals, made orthogonal by Löwdin's method, and our own script averages over energy, so counts and shares are approximate.", "A shell's centre is the mean energy of the middle 80% of its filled states, over all its element's atoms, and its marks are the means around their 10% and 90% points. Its count includes its share of the bonds, so a formally empty shell has one too.", "Energies are from the Fermi level, and states are counted down to −17 eV. A shell may have gaps between its marks, so its centre is a mean and needn't be a level. Weight in a distant band can pull a mark far out, and the centre too.", "Densities of states are of both spins, and are converged to about 5%, except beside narrow peaks and in dips. Those at the Fermi level are averaged over about 0.1 eV, so beside a steep edge they take in its tail.", "The rest of the states lies in shells that aren't named, such as most elements' outer s, or in no orbital, as between the atoms. Most metals' empty p shells aren't projected on, so their neighbours' counts and shares take in part of that weight."], "structure": {"cell": {"a": 4.816, "b": 8.245, "c": 13.389, "beta": 100.64}, "sites": [["Mo", "2a", 0, 0, 0], ["Mo", "2b", 0, 0.7446, 0.5], ["Mo", "4c", 0.1653, 0.4968, 0.3381], ["Mo", "4c", 0.1671, 0.2471, 0.8331], ["Al", "2a", 0, 0.3334, 0], ["Al", "2a", 0, 0.6632, 0], ["Al", "4c", 0.1652, 0.1599, 0.3319], ["Al", "4c", 0.1664, 0.9114, 0.8319], ["Al", "4c", 0.168, 0.831, 0.3351], ["Si", "2b", 0, 0.0841, 0.5], ["Si", "2b", 0, 0.4077, 0.5], ["Si", "4c", 0.1635, 0.5801, 0.8328]], "relaxed_in": "r²SCAN", "starting_structure": "a calculated one from the Materials Project"}, "values": {"filled_shells": {"Mo 4d": {"electrons_per_atom": 5.6, "centre_eV": -2.31, "lower_mark_eV": -5.5, "upper_mark_eV": -0.7}, "Al 3p": {"electrons_per_atom": 2.1, "centre_eV": -3.73, "lower_mark_eV": -8.7, "upper_mark_eV": -1.0}, "Si 3p": {"electrons_per_atom": 2.7, "centre_eV": -3.93, "lower_mark_eV": -7.7, "upper_mark_eV": -1.3}}, "states_at_the_fermi_level_per_eV_per_atom": 0.49, "mean_states_per_eV_per_atom_in_ranges_from_the_fermi_level": {"−1.5 to 0 eV": 0.6, "−0.3 to 0 eV": 0.37, "0 to 0.3 eV": 0.6, "0 to 1.5 eV": 0.3}, "shares_at_the_fermi_level_percent": {"Mo 4d": 77, "Al 3p": 11, "Si 3p": 6, "the rest": 5}, "states_at_the_fermi_level_per_eV_per_atom_of_its_element": {"Mo 4d": 1.14, "Al 3p": 0.13, "Si 3p": 0.13}}, "ground_state": {"method": "r²SCAN", "program": "our DFT code", "energy_above_hull_meV_per_atom": 69, "magnetic_order": "none"}, "notes_on_the_results": {"notes": ["Within 1.5 eV of the Fermi level the density of states, per eV and atom and averaged over about 0.1 eV, is highest (1.08) at the lower end of that range. Within 1.5 eV of the Fermi level it is lowest (0.000) at +1.25 eV."]}, "run_times": {"this_property": ["Our DFT code, r²SCAN single point with density of states (18 atoms, 243 k-points, 1,280-point k-mesh for the density of states): 96 s on 16 vCPUs (AMD EPYC)."]}}